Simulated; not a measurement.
{"material": "amorphous Be₂Y₂O₅ on monolayer MoS₂", "family": "amorphous insulators on monolayer channels", "design": {"channel": "MoS2", "host": "Be", "guest": "Y", "share": 0.5, "nitrogen": 0}, "what": "one periodic stack of amorphous Be₂Y₂O₅ and monolayer MoS₂, with two interfaces", "formula": "Be28Mo12Y28H8O74S24", "method": "A stack is periodic, with one perfect trigonal prismatic sheet of 12 formula units between the two faces of a film of the insulator. The film was melted and quenched alone by the learned potential PET-MAD, with every mass set to 25 u, and four hydrogens on each face, which extra anions balance (two H₂O in an oxide). Restraints kept it within 21 Å, the anions apart, and each hydrogen on an anion near its face. That potential, with D3's dispersion, laid the sheet on the film and set the stack's height. Then r²SCAN+rVV10 relaxed its atoms for up to about eight steps at Γ, and r²SCAN at one other k-point lined up the sheet and the film's middle by the potentials at their atoms. The insulator's edges are medians over 6 cells of the glass alone, which PET-MAD quenched and r²SCAN relaxed. They are from PBE0 with 1/ε∞ of exact exchange, in one snapshot of PET-MAD's zero-point and 300 K vibrations. The sheet is cut from the 2H crystal, as r²SCAN+rVV10 relaxes that. Its edges are the free sheet's in HSE06, each moved as spin–orbit coupling moves r²SCAN's. The code is our DFT code, but for the crystal, the spin–orbit shifts and the glass's ε∞, which are VASP's.", "check_against_measurements": {"summary": "This method failed its check, against 20 barriers for holes by photoemission on MoS₂ and WS₂ of one or more layers. A change of insulator was 1.31 eV off (root mean square), where 0.5 was allowed and predicting no change gives 1.28. The values were 1.0 eV off, and the worst, one each of TiO₂ and ZnO, 2.5 eV. Three changes of channel on silica were 0.95 eV off, against 0.57. Six conduction edges by internal photoemission were from 0.4 eV too low to 1.4 eV too high. These figures are from before hydrogen was tethered to the anions in the melt. The channel's gap, which the barrier for electrons subtracts, is unchecked, as are the density, the permittivity and the bonds.", "properties": {}}, "caveats": ["The barriers rest on the dipoles of the film's faces, which the potential and the assumed amount of hydrogen set, and the standard errors leave that out. The potential feels no long-range field, and nothing keeps a film unpolarised. So a stack's barriers are for the film's middle, between faces whose own can differ by 2 eV. An insulator that is grown on a sheet may meet it quite differently, and its screening of the sheet's gap isn't included.", "A stack has a gap if r²SCAN gives it over 0.3 eV at its one k-point. The others are averaged in, and the mean is unsound if they are the majority.", "By our own rule, a cell is partly crystallised if its cations' strongest Bragg peak is over half a perfect crystal's. Glassy ones have 0.15 to 0.4 of it, and some lie between.", "The hybrid's gaps of these glasses can miss those of real films by about 2 eV either way. Silica's is 9.9 eV against a measured 8.9 (Afanas'ev and Stesmans, 2000).", "The quick quench leaves defects in some films, such as molecules of water, or silicon with under four anions."], "this_stack": {"electron_barrier_ev": 3.613, "hole_barrier_ev": 0.878, "r2scan_gap_at_one_k_point_ev": 1.604}, "mean_of_all_stacks": {"electron_barrier_ev": 3.747, "hole_barrier_ev": 0.743, "percent_with_a_gap": 100.0}, "partly_crystallised": false, "strongest_bragg_peak_of_the_cations": 0.202, "closest_pair_across_without_hydrogen": {"atoms": "S–Be", "angstrom": 2.47}, "hydrogens_on_no_anion": 0, "oxygens_with_two_or_more_hydrogens": 0, "quench_ps": 14.7, "structure_from_learned_potential": {"lattice_angstrom": [[11.0, 0.0, 0.0], [-5.5, 9.526, 0.0], [0.0, 0.0, 23.513]], "sites_fractional": [["Mo", 0.1638, 0.6622, 0.0561], ["S", 0.8317, 0.3303, 0.9889], ["S", 0.832, 0.3309, 0.1213], ["Mo", 0.3307, 0.9984, 0.0569], ["S", 0.9993, 0.6649, 0.9894], ["S", 0.9987, 0.6654, 0.1212], ["Mo", 0.164, 0.1642, 0.0557], ["S", 0.8338, 0.8327, 0.9902], ["S", 0.8324, 0.8339, 0.1211], ["Mo", 0.331, 0.4966, 0.0557], ["S", 0.9983, 0.1641, 0.9892], ["S", 0.998, 0.1647, 0.1218], ["Mo", 0.4984, 0.8302, 0.0566], ["S", 0.1641, 0.496, 0.9895], ["S", 0.1643, 0.4961, 0.1221], ["Mo", 0.4976, 0.3306, 0.0551], ["S", 0.1658, 0.9985, 0.9898], ["S", 0.164, 0.9987, 0.1227], ["Mo", 0.666, 0.665, 0.0558], ["S", 0.3308, 0.3306, 0.989], ["S", 0.3311, 0.3308, 0.1215], ["Mo", 0.8325, 0.9992, 0.0555], ["S", 0.4986, 0.6643, 0.9904], ["S", 0.4985, 0.6637, 0.1223], ["Mo", 0.665, 0.1641, 0.0553], ["S", 0.3297, 0.8309, 0.9925], ["S", 0.3314, 0.8301, 0.1227], ["Mo", 0.8325, 0.497, 0.055], ["S", 0.4972, 0.1632, 0.9897], ["S", 0.4984, 0.1652, 0.1216], ["Mo", 0.9994, 0.8324, 0.0557], ["S", 0.6655, 0.4978, 0.9892], ["S", 0.6664, 0.4973, 0.1207], ["Mo", 0.9977, 0.3296, 0.0554], ["S", 0.6636, 0.9952, 0.99], ["S", 0.6656, 0.9984, 0.122], ["O", 0.1006, 0.2943, 0.4199], ["O", 0.8184, 0.756, 0.6738], ["Y", 0.7312, 0.0698, 0.6287], ["Be", 0.7498, 0.7047, 0.5213], ["Y", 0.6808, 0.3805, 0.5943], ["Be", 0.6195, 0.1671, 0.3049], ["Y", 0.1266, 0.7499, 0.7754], ["Y", 0.3006, 0.496, 0.5245], ["O", 0.6343, 0.5158, 0.3506], ["O", 0.1025, 0.302, 0.5633], ["O", 0.6971, 0.5913, 0.5684], ["Be", 0.8303, 0.4035, 0.3899], ["Be", 0.6012, 0.5891, 0.8263], ["O", 0.1173, 0.805, 0.6842], ["Be", 0.9495, 0.8319, 0.4461], ["O", 0.1692, 0.7337, 0.333], ["Be", 0.8757, 0.1983, 0.8158], ["O", 0.9122, 0.09, 0.6721], ["Y", 0.5857, 0.6228, 0.6425], ["Y", 0.9703, 0.1499, 0.4898], ["O", 0.3498, 0.246, 0.7113], ["O", 0.6818, 0.7131, 0.8717], ["O", 0.2932, 0.9226, 0.2468], ["O", 0.1951, 0.2784, 0.8346], ["O", 0.5596, 0.1868, 0.708], ["Y", 0.4311, 0.5151, 0.3141], ["O", 0.6604, 0.7583, 0.4895], ["Y", 0.2035, 0.4853, 0.8402], ["O", 0.0636, 0.6753, 0.5901], ["Be", 0.1849, 0.7412, 0.6363], ["Y", 0.418, 0.7926, 0.7016], ["Y", 0.557, 0.826, 0.8633], ["O", 0.7961, 0.0444, 0.5489], ["O", 0.7416, 0.9604, 0.4057], ["O", 0.941, 0.8181, 0.7805], ["Y", 0.2551, 0.9556, 0.4067], ["O", 0.044, 0.7656, 0.4218], ["O", 0.9146, 0.7827, 0.5124], ["Be", 0.3821, 0.8351, 0.4683], ["O", 0.1146, 0.3525, 0.6933], ["O", 0.7669, 0.4291, 0.4459], ["O", 0.1787, 0.009, 0.3194], ["Be", 0.3196, 0.0375, 0.2906], ["O", 0.871, 0.428, 0.5445], ["O", 0.9997, 0.4873, 0.3858], ["O", 0.3538, 0.8927, 0.6255], ["Be", 0.7243, 0.2723, 0.7103], ["O", 0.4492, 0.9504, 0.8762], ["O", 0.4507, 0.0898, 0.3293], ["Y", 0.6084, 0.0793, 0.4094], ["O", 0.3523, 0.9204, 0.7514], ["O", 0.1575, 0.0366, 0.6148], ["O", 0.7433, 0.0857, 0.8566], ["O", 0.4479, 0.1392, 0.4543], ["Be", 0.3059, 0.8051, 0.8857], ["O", 0.6438, 0.0289, 0.3161], ["O", 0.4033, 0.8716, 0.4012], ["O", 0.3781, 0.4068, 0.4668], ["O", 0.0135, 0.002, 0.4316], ["O", 0.5881, 0.8975, 0.7754], ["Be", 0.6963, 0.0925, 0.5202], ["Be", 0.6718, 0.7822, 0.4188], ["Y", 0.7354, 0.4709, 0.2739], ["O", 0.9731, 0.3555, 0.8389], ["Y", 0.9828, 0.8223, 0.6119], ["O", 0.5517, 0.9532, 0.4967], ["Y", 0.0634, 0.7954, 0.269], ["Be", 0.5611, 0.8143, 0.496], ["O", 0.639, 0.6802, 0.7617], ["O", 0.2634, 0.8585, 0.4942], ["Y", 0.7749, 0.5861, 0.7449], ["O", 0.6246, 0.448, 0.677], ["Be", 0.9937, 0.205, 0.7175], ["Be", 0.8985, 0.4023, 0.7969], ["O", 0.18, 0.3508, 0.2868], ["O", 0.651, 0.2455, 0.2458], ["O", 0.7922, 0.2055, 0.4703], ["O", 0.3988, 0.5752, 0.7067], ["O", 0.1963, 0.843, 0.863], ["O", 0.2692, 0.5284, 0.3914], ["O", 0.8975, 0.6312, 0.3353], ["O", 0.3957, 0.1314, 0.8329], ["O", 0.8965, 0.0066, 0.3255], ["Y", 0.3948, 0.3094, 0.8013], ["O", 0.6213, 0.4624, 0.812], ["O", 0.9407, 0.1318, 0.7765], ["Y", 0.4082, 0.8517, 0.3041], ["Y", 0.1368, 0.5137, 0.3032], ["Be", 0.8119, 0.3505, 0.4884], ["O", 0.7773, 0.2617, 0.7697], ["O", 0.8131, 0.3194, 0.6555], ["Y", 0.0317, 0.6452, 0.4996], ["O", 0.3894, 0.4688, 0.6002], ["Be", 0.8796, 0.9414, 0.3882], ["Be", 0.7791, 0.6442, 0.3649], ["O", 0.1188, 0.5081, 0.4875], ["Be", 0.2249, 0.5214, 0.7067], ["Be", 0.0292, 0.657, 0.3723], ["O", 0.4057, 0.705, 0.4792], ["O", 0.4472, 0.2208, 0.6135], ["Be", 0.4787, 0.5998, 0.7608], ["Be", 0.7572, 0.9988, 0.3387], ["Y", 0.3046, 0.0251, 0.6817], ["Y", 0.0231, 0.4354, 0.6123], ["O", 0.3383, 0.3169, 0.3684], ["Y", 0.2292, 0.2653, 0.6324], ["O", 0.5326, 0.4593, 0.2448], ["O", 0.6184, 0.8505, 0.6586], ["Be", 0.4986, 0.2883, 0.6802], ["Y", 0.7997, 0.9072, 0.7356], ["Be", 0.1109, 0.4547, 0.4245], ["O", 0.4317, 0.5379, 0.8207], ["O", 0.8414, 0.69, 0.233], ["O", 0.3536, 0.6483, 0.2761], ["Be", 0.4031, 0.6617, 0.4134], ["Y", 0.1157, 0.1715, 0.3384], ["O", 0.9341, 0.5455, 0.7762], ["Y", 0.4096, 0.043, 0.5494], ["O", 0.6352, 0.1588, 0.5649], ["O", 0.7167, 0.2915, 0.3505], ["O", 0.8097, 0.7722, 0.401], ["O", 0.2212, 0.6071, 0.7641], ["O", 0.2117, 0.6137, 0.6537], ["O", 0.5356, 0.6984, 0.3807], ["O", 0.3313, 0.6832, 0.8846], ["Be", 0.3307, 0.9908, 0.8609], ["Y", 0.5242, 0.3571, 0.4213], ["Be", 0.2749, 0.3795, 0.4146], ["Y", 0.5576, 0.0845, 0.795], ["O", 0.9834, 0.5411, 0.2459], ["H", 0.9822, 0.5155, 0.2067], ["H", 0.4878, 0.4257, 0.2086], ["H", 0.5996, 0.1963, 0.2125], ["H", 0.7859, 0.7249, 0.2158], ["H", 0.9355, 0.8293, 0.821], ["H", 0.1028, 0.2063, 0.8207], ["H", 0.7544, 0.1307, 0.8929], ["H", 0.7244, 0.6962, 0.904]]}, "structure_after_r2scan": {"lattice_angstrom": [[11.0, 0.0, 0.0], [-5.5, 9.526, 0.0], [0.0, 0.0, 23.513]], "sites_fractional": [["Mo", 0.1639, 0.6726, 0.0557], ["S", 0.8307, 0.3397, 0.9889], ["S", 0.8309, 0.3404, 0.1218], ["Mo", 0.3302, 0.0073, 0.0565], ["S", 0.9985, 0.6745, 0.9888], ["S", 0.9989, 0.6744, 0.1217], ["Mo", 0.164, 0.1738, 0.0559], ["S", 0.8331, 0.8416, 0.99], ["S", 0.8319, 0.8422, 0.1219], ["Mo", 0.3313, 0.5074, 0.0558], ["S", 0.998, 0.1738, 0.9889], ["S", 0.9976, 0.174, 0.1226], ["Mo", 0.4974, 0.8398, 0.0563], ["S", 0.1634, 0.5052, 0.9894], ["S", 0.1642, 0.5063, 0.1224], ["Mo", 0.4983, 0.341, 0.0552], ["S", 0.1649, 0.008, 0.9894], ["S", 0.164, 0.0075, 0.1231], ["Mo", 0.6652, 0.674, 0.056], ["S", 0.3308, 0.3405, 0.9891], ["S", 0.3315, 0.3408, 0.1219], ["Mo", 0.8317, 0.0083, 0.0558], ["S", 0.4984, 0.674, 0.9898], ["S", 0.4982, 0.6733, 0.1228], ["Mo", 0.6636, 0.1735, 0.0556], ["S", 0.3295, 0.8406, 0.9913], ["S", 0.3305, 0.8392, 0.1227], ["Mo", 0.8318, 0.5075, 0.0551], ["S", 0.4967, 0.1731, 0.9891], ["S", 0.4971, 0.1741, 0.1218], ["Mo", 0.9991, 0.8412, 0.0559], ["S", 0.665, 0.5079, 0.9887], ["S", 0.6661, 0.5069, 0.1215], ["Mo", 0.9974, 0.3395, 0.0557], ["S", 0.6637, 0.0058, 0.9898], ["S", 0.6644, 0.0075, 0.1225], ["O", 0.1016, 0.2922, 0.4205], ["O", 0.8205, 0.7523, 0.6764], ["Y", 0.718, 0.0658, 0.6295], ["Be", 0.7546, 0.7062, 0.5223], ["Y", 0.6831, 0.3813, 0.5928], ["Be", 0.618, 0.1613, 0.3044], ["Y", 0.1282, 0.7524, 0.7769], ["Y", 0.3057, 0.4921, 0.5244], ["O", 0.6336, 0.5115, 0.3497], ["O", 0.1083, 0.2968, 0.5627], ["O", 0.7067, 0.5967, 0.5712], ["Be", 0.8275, 0.3972, 0.3904], ["Be", 0.6053, 0.5969, 0.8272], ["O", 0.1166, 0.7962, 0.6849], ["Be", 0.9504, 0.8294, 0.4464], ["O", 0.1692, 0.7306, 0.3338], ["Be", 0.8872, 0.1909, 0.8221], ["O", 0.8964, 0.0896, 0.6744], ["Y", 0.5884, 0.6208, 0.6451], ["Y", 0.9713, 0.1471, 0.4905], ["O", 0.3561, 0.2413, 0.7118], ["O", 0.6844, 0.7226, 0.8723], ["O", 0.2909, 0.9172, 0.2458], ["O", 0.2032, 0.286, 0.8326], ["O", 0.5601, 0.1692, 0.7008], ["Y", 0.4302, 0.5115, 0.3145], ["O", 0.6643, 0.7581, 0.4903], ["Y", 0.2, 0.487, 0.8379], ["O", 0.0607, 0.6695, 0.5903], ["Be", 0.1815, 0.7334, 0.636], ["Y", 0.4128, 0.787, 0.6996], ["Y", 0.542, 0.8111, 0.8593], ["O", 0.7978, 0.0491, 0.5508], ["O", 0.7408, 0.9554, 0.4051], ["O", 0.9459, 0.8224, 0.7808], ["Y", 0.2552, 0.9463, 0.4058], ["O", 0.043, 0.7612, 0.4218], ["O", 0.9185, 0.7832, 0.5126], ["Be", 0.3855, 0.8317, 0.4694], ["O", 0.1159, 0.3469, 0.6929], ["O", 0.7575, 0.4187, 0.4453], ["O", 0.1771, 0.003, 0.3193], ["Be", 0.3173, 0.0312, 0.2903], ["O", 0.8719, 0.4255, 0.5426], ["O", 0.9974, 0.4841, 0.3878], ["O", 0.3518, 0.8886, 0.6244], ["Be", 0.7223, 0.2757, 0.7072], ["O", 0.4509, 0.9495, 0.8752], ["O", 0.4481, 0.0824, 0.3291], ["Y", 0.6088, 0.0726, 0.4093], ["O", 0.3525, 0.9182, 0.7521], ["O", 0.1546, 0.0321, 0.617], ["O", 0.7444, 0.0806, 0.8555], ["O", 0.4456, 0.1305, 0.4524], ["Be", 0.3023, 0.8105, 0.8872], ["O", 0.6429, 0.0232, 0.3152], ["O", 0.4043, 0.8609, 0.4011], ["O", 0.3799, 0.3999, 0.4661], ["O", 0.0131, 0.9991, 0.4307], ["O", 0.5852, 0.892, 0.7735], ["Be", 0.6974, 0.0924, 0.5199], ["Be", 0.6713, 0.7779, 0.419], ["Y", 0.7341, 0.4661, 0.274], ["O", 0.9699, 0.3486, 0.8403], ["Y", 0.9802, 0.8151, 0.6125], ["O", 0.5528, 0.9503, 0.497], ["Y", 0.0623, 0.7911, 0.2705], ["Be", 0.5632, 0.8116, 0.4977], ["O", 0.6403, 0.6766, 0.7603], ["O", 0.2648, 0.8537, 0.4938], ["Y", 0.7791, 0.584, 0.7475], ["O", 0.6305, 0.4393, 0.6793], ["Be", 0.9909, 0.2038, 0.7178], ["Be", 0.8928, 0.4006, 0.8008], ["O", 0.1753, 0.3444, 0.2874], ["O", 0.6456, 0.2398, 0.2449], ["O", 0.7926, 0.2015, 0.4691], ["O", 0.3971, 0.5689, 0.7079], ["O", 0.1986, 0.8552, 0.8643], ["O", 0.2696, 0.5265, 0.3914], ["O", 0.8964, 0.6272, 0.3352], ["O", 0.4066, 0.1384, 0.8316], ["O", 0.8947, 0.9984, 0.3245], ["Y", 0.4021, 0.3141, 0.8003], ["O", 0.6231, 0.4688, 0.8157], ["O", 0.9456, 0.131, 0.7779], ["Y", 0.4081, 0.8459, 0.3036], ["Y", 0.1351, 0.5083, 0.3047], ["Be", 0.8077, 0.3444, 0.4879], ["O", 0.7676, 0.2777, 0.7689], ["O", 0.8156, 0.3218, 0.6536], ["Y", 0.0372, 0.644, 0.4999], ["O", 0.396, 0.4692, 0.6004], ["Be", 0.8784, 0.9367, 0.3881], ["Be", 0.7778, 0.6388, 0.3658], ["O", 0.1224, 0.5047, 0.4892], ["Be", 0.2233, 0.5154, 0.7053], ["Be", 0.0275, 0.6518, 0.373], ["O", 0.4087, 0.7016, 0.4799], ["O", 0.4451, 0.2212, 0.612], ["Be", 0.4807, 0.6044, 0.7613], ["Be", 0.7555, 0.9913, 0.3378], ["Y", 0.3028, 0.0189, 0.6813], ["Y", 0.0231, 0.4283, 0.6091], ["O", 0.3368, 0.3127, 0.3673], ["Y", 0.2369, 0.2646, 0.6324], ["O", 0.5326, 0.4559, 0.244], ["O", 0.6146, 0.8433, 0.6581], ["Be", 0.5005, 0.2803, 0.6782], ["Y", 0.7986, 0.9049, 0.735], ["Be", 0.1119, 0.4514, 0.426], ["O", 0.4386, 0.5582, 0.8236], ["O", 0.8446, 0.6854, 0.2288], ["O", 0.3507, 0.6421, 0.2754], ["Be", 0.4031, 0.6641, 0.4128], ["Y", 0.1144, 0.1656, 0.3392], ["O", 0.938, 0.5518, 0.787], ["Y", 0.4078, 0.0417, 0.5481], ["O", 0.6337, 0.1607, 0.5623], ["O", 0.716, 0.2864, 0.3494], ["O", 0.8093, 0.7676, 0.4016], ["O", 0.2188, 0.6057, 0.762], ["O", 0.2119, 0.6072, 0.6517], ["O", 0.5357, 0.6947, 0.3803], ["O", 0.3151, 0.6806, 0.8865], ["Be", 0.338, 0.997, 0.8589], ["Y", 0.5212, 0.3468, 0.4192], ["Be", 0.2751, 0.3751, 0.4145], ["Y", 0.5621, 0.0839, 0.7921], ["O", 0.9797, 0.5336, 0.2466], ["H", 0.9799, 0.5046, 0.2078], ["H", 0.4811, 0.416, 0.2095], ["H", 0.5792, 0.1921, 0.2149], ["H", 0.7864, 0.7255, 0.2206], ["H", 0.9542, 0.8461, 0.8208], ["H", 0.1132, 0.2119, 0.8174], ["H", 0.7412, 0.1216, 0.8914], ["H", 0.7554, 0.7259, 0.8968]]}, "definitions": "The barrier for holes is the channel's valence edge less the insulator's, and that for electrons is the insulator's conduction edge less the channel's. By our own rule, the glass's valence edge passes over one filled level for every 20 anions, which in oxides usually puts it 0.2 to 0.7 eV under the highest, and with nitrogen can put it further. Its conduction edge passes over up to as many empty levels that are spread over fewer than ten atoms.", "run_times": ["r²SCAN and HSE06 on the channel in our DFT code, 2 runs (3 to 12 atoms): 8 to 30 s each on 16 vCPUs (AMD EPYC, Intel Xeon).", "melt, quench and vibrations of the glass with PET-MAD, 6 runs (117 atoms): 1,626 to 2,444 s each on 4 vCPUs (AMD EPYC).", "r²SCAN relaxation of the glass in our DFT code, 6 runs (117 atoms): 111 to 686 s each on 16 vCPUs (AMD EPYC, Intel Xeon).", "levels of the glass in our DFT code, once with HSE06 and twice with dielectric-dependent PBE0, 6 runs (117 atoms): 167 to 436 s each on 16 vCPUs (AMD EPYC, Intel Xeon).", "melt and quench of the film with PET-MAD, 16 runs (138 atoms): 2,258 to 4,412 s each on 4 vCPUs (AMD EPYC).", "relaxation of the sheet on the film with PET-MAD and D3, 16 runs (174 atoms): 532 to 714 s each on 4 vCPUs (AMD EPYC).", "r²SCAN+rVV10 relaxation of the stack in our DFT code, 16 runs (174 atoms): 68 to 179 s each on 16 vCPUs (AMD EPYC, Intel Xeon)."]}